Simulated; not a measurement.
{"formula": "Zn2Sn2SbAs3", "space_group": "C2", "property": "surface energy and band edges", "of": {"face": "(0 0 1)", "terminations": ["half a plane of Sb, with Zn at 0.71 Å beneath it as cut", "half a plane of Sb, with Zn at 0.71 Å beneath it as cut"]}, "method": {"name": "r²SCAN+rVV10 on a slab, with HSE06 for the band edges that are marked so", "program": "dft", "known_error": "In our tests on ten faces, ionisation energies were on average 0.4 eV off in HSE06 and 0.8 in r²SCAN, and up to 1.1 and 1.7 too low (MgO), and seven faces' affinities 0.3 and 0.4 eV off on average, and up to 0.9 and 1.2; the surface energy is untested."}, "notes": ["The cut leaves half of one plane on each side, and a face that ends in a whole plane can have very different values.", "The cut breaks 5.0 Zn–As (2.47 Å), 2.5 Sn–Sb (2.78 Å) and 2.5 Zn–Sb (2.61 Å) bonds per nm², for the two new faces together.", "The slab's two sides end in the same planes, but their atoms may lie differently, so its energy and stress are their means, and any pair of numbers has one for each.", "The slab is bare and stoichiometric. A learned potential (PET-OMat) chose its cut and starting positions, from which r²SCAN+rVV10 relaxed it, with its middle held. A reconstruction may have been missed.", "The remaining notes are on the crystal's structure and ground state.", "The ground state's two gaps alone don't show whether spin–orbit coupling has inverted the bands.", "With spin–orbit coupling a gap in r²SCAN+rVV10 is usually too narrow, unless the bands are inverted, so it needn't be nearer the real one than the gap without."], "caution": "Some of these results are doubtful; see the notes after them.", "structure": {"cell": {"a": 13.328, "b": 5.943, "c": 5.956, "beta": 116.46}, "sites": [["Zn", "4c", 0.1314, 0, 0.8672], ["Sn", "4c", 0.1276, 0.4761, 0.3874], ["Sb", "2a", 0, 0.7682, 0], ["As", "2b", 0, 0.2106, 0.5], ["As", "4c", 0.2498, 0.7372, 0.7707]], "relaxed_in": "r²SCAN+rVV10", "starting_structure": "a calculated one from the Open Quantum Materials Database", "slab": {"atoms": 64, "thickness_A": 21.3, "surface_cell": {"a": 7.3, "b": 11.13, "gamma": 102.7}}}, "values": {"mean_surface_energy_J_per_m2": 0.75, "ionisation_energy_eV": [4.41, 4.6], "electron_affinity_eV": [4.24, 4.43], "ionisation_energy_hse06_eV": [4.52, 4.71], "electron_affinity_hse06_eV": [4.0, 4.19], "mean_tensile_surface_stress_averaged_over_directions_N_per_m": 1.3, "outer_atoms_move_out_from_slab_middle_A": [{"Sb": 0.06}, {"Sb": -0.1}]}, "ground_state": {"method": "r²SCAN+rVV10", "program": "dft", "energy_above_hull_meV_per_atom": 14, "magnetic_order": "none"}, "notes_on_the_results": {"notes": ["Relaxing forms new Zn–Sn bonds of 2.62 Å.", "It moves Zn atoms by up to 1.9 Å, so the values are of a face that has rearranged, and may no longer end as it was cut.", "The values leave out spin–orbit coupling, which takes the crystal's gap from 0.17 to 0.06 eV, and can move both band edges. If it inverts the bands, the real face may have states that cross the gap.", "Another cut of this face gives 0.82 J/m², as the mean of its two sides.", "Another cut of this face gives 0.73 J/m².", "The remaining notes are on the crystal's structure and ground state.", "In r²SCAN+rVV10, a gap as narrow as this crystal's is often half the real one, or less."]}, "run_times": {"this_property": ["The learned potential PET-OMat, first guess at the structure, which DFT may not use (8 atoms): 7 s on 4 vCPUs (Intel Xeon).", "The learned potential PET-OMat, screening and relaxations of candidate slabs, 4 runs (at most 128 atoms): from 42 s (1 face) to 4.9 min (15 faces) on 16 vCPUs (AMD EPYC), summing to 8.0 min.", "r²SCAN+rVV10 single point, 31 runs: from 24 s (24 atoms, 12 k-points, cell with vacuum) to 4.0 min (64 atoms, 40 k-points, cell with vacuum) on 16 vCPUs, summing to 52 min.", "r²SCAN+rVV10 single point, 7 runs: from 21 s (8 atoms, 150 k-points) to 3.4 min (8 atoms, 1,040 k-points) on 4 vCPUs (Intel Xeon), summing to 7.1 min.", "r²SCAN+rVV10 single point, 4 runs: from 4 s (16 atoms, 90 k-points) to 7 s (32 atoms, 100 k-points, cell with vacuum) on one H100 GPU, summing to 22 s.", "r²SCAN+rVV10 relaxation in a fixed cell (24 atoms, 16 k-points, cell with vacuum, 10 steps): 7 s on one H100 GPU.", "r²SCAN+rVV10 relaxation in a fixed cell, 13 runs (cell with vacuum): from 34 s (24 atoms, 16 k-points, 5 steps) to 6.5 min (48 atoms, 8 k-points, 17 steps) on 16 vCPUs, summing to 36 min.", "HSE06 single point with band energies, 2 runs (8 atoms, 75 k-points): 35 s (bands at 3 k-points) and 45 s (bands at 5 k-points) on 16 vCPUs.", "r²SCAN+rVV10 single point with band energies, 2 runs (8 atoms, bands at 1 k-point): 14 s (75 k-points) and 17 s (5×5×5 k-mesh) on 4 vCPUs (AMD EPYC).", "r²SCAN+rVV10 single point with band energies, 4 runs (64 atoms, cell with vacuum): from 3.5 min (15 k-points, bands at 18 k-points) to 4.5 min (15 k-points, bands at 22 k-points) on 16 vCPUs (AMD EPYC), summing to 16 min.", "HSE06 single point, 2 runs (24 atoms, 12 k-points, cell with vacuum): 20 to 23 min each on 16 vCPUs (AMD EPYC).", "HSE06 single point, 4 runs (48 atoms, 6 k-points, cell with vacuum): 30 to 52 min each on 32 vCPUs (AMD EPYC), summing to 2.5 h.", "Together these used 121 vCPU-hours and 29 s of an H100.", "These runs were for 8 cuts of its faces together."]}}